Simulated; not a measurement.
{"formula": "VFeAl", "space_group": "I4mm", "property": "optical response and colour of a metal", "method": {"name": "r²SCAN", "program": "dft", "known_error": "In our tests on 21 metals, its reflectance near 633 nm missed the measured one by 4 percentage points in the median, but by 19 to 28 in copper, TiN and AuAl₂, and in an earlier test by 38 in VN."}, "notes": ["The spectrum is that of independent particles, without local fields or spin–orbit coupling. The free electrons' damping isn't calculated, but taken as 0.1 eV. The transitions between bands are smeared by 0.1 eV, and their lifetimes, which would smooth peaks and dips, are left out.", "A reflectance is a flat surface's at normal incidence, and the colour is that of its mirror reflection in daylight. They and ε are means over polarisations. The film is free-standing and has that mean ε, and the sunlight is AM1.5G. The sphere is far smaller than the wavelength, and a value for a range is a mean over photon energy. The dip is the lowest clear local minimum from 390 to 750 nm, and its place is only rough.", "These are the figures of the magnetic order that is given, and can change much with that order. The plasma energy and colour can be far off if the moments are false.", "The lowest plasmon is taken as the first energy at which ε₁ rises through zero with an ε₂ under 2, or under 5 if that zero is sharp. The strongest peak of energy loss can lie far higher. Over 8 eV ε₁ often grazes zero, so the plasmon can be many eV wide, and another zero could have counted. Its energy hasn't been tested against measurement.", "The remaining notes are on the crystal's structure and ground state.", "r²SCAN puts the magnetic metals Cr, Fe and Co too low in energy beside many of their compounds, so one that has been made can seem unstable, most of all where that element is among its competing phases.", "r²SCAN can give a metal moments that are too large, or that the real one lacks, and can choose the wrong order."], "caution": "The crystal's structure or ground state is in some doubt; see the notes after the results.", "structure": {"cell": {"a": 2.94, "c": 8.907}, "sites": [["V", "2a", 0, 0, 0], ["Fe", "2a", 0, 0, 0.3595], ["Al", "2a", 0, 0, 0.6879]], "relaxed_in": "r²SCAN", "starting_structure": "a calculated one from the Alexandria database"}, "values": {"unscreened_plasma_energy_of_free_electrons_eV": 4.12, "least_unscreened_plasma_energy_over_polarisations_eV": 3.94, "polarisation_of_plasmon_and_onset": "none, as they are those of the mean ε", "lowest_plasmon_eV": 17.81, "interband_onset_eV": null, "reflectance_percent": {"450 nm": 52, "550 nm": 50, "633 nm": 54, "650 nm": 55}, "permittivity_at_633_nm": {"ε1": 2.8, "ε2": 23}, "dip_in_reflectance": {"wavelength_nm": 570, "reflectance_percent": 49}, "interband_ε2": {"0.5 eV": 26, "0.75 eV": 40, "1 eV": 38, "1.25 eV": 17, "1.5 eV": 24, "2 eV": 21, "3 eV": 19, "5 eV": 7.3}, "colour_CIELAB": {"L*": 76, "a*": 1, "b*": -1, "C*": 2}, "sunlight_absorbed_by_an_opaque_piece_percent": 45, "daylight_through_a_10_nm_film_percent": 21, "width_of_hyperbolic_range_eV": 0.0, "absorption_of_a_small_sphere_in_water_um2_per_um3": {"400 to 700 nm": 11, "700 to 1350 nm": 4.9}, "mean_interband_ε2_from_800_to_2500_nm": 29}, "ground_state": {"method": "r²SCAN", "program": "dft", "energy_above_hull_meV_per_atom": 97, "magnetic_order": "ferrimagnetic", "kind_of_order_is_decided_in_this_method": false}, "notes_on_the_results": {"notes": ["The free electrons' plasma energy is 4.12 eV (4.2 across c and 3.9 along c). The mean ε₁ first rises through zero at 0.59 eV, but with an ε₂ of 40 that is too damped to count as a plasmon. The lowest zero that is sharp, or has little loss, is the plasmon at 17.81 eV.", "Up to 8 eV, the mean ε₂ of the transitions between bands has local peaks of 41 at 0.8 eV, 27 at 1.8 eV and 9.0 at 6.7 eV. It is already over 1 at 0.3 eV, the lowest energy that is looked at, so no onset is given. A clear window, in which it stays under 1 just above the plasmon, is looked for only where the plasmon lies under 5 eV.", "At 633 nm, depending on the polarisation, it reflects 55% across c and 51% along c, a contrast of 4 points.", "Between 0.5 and 5 eV, a small sphere of it in water absorbs with its most prominent peak at 1.24 eV, where its cross-section for each volume is 6.7 μm² per μm³ and ε is −0.70 + 16i for the polarisation that absorbs most. By 5 eV that cross-section has risen further, to 73. The sphere's plasmon needs ε₁ near −3.5 and a small ε₂.", "From 2.58 eV to 3.40 eV, ε₁ is negative for one polarisation and positive for another, and that is the widest of several such stretches. But to count as hyperbolic it has to be larger in size than ε₂ in both, and no such range is 0.05 eV wide. Within that stretch it comes nearest at 3.34 eV, where ε is −1.8 + 16i across c and 3.4 + 29i along c.", "The remaining notes are on the crystal's structure and ground state.", "The magnetic order is undecided, since the lowest states are too close to rank with confidence."]}, "run_times": {"this_property": ["r²SCAN single point with independent-particle optics (3 atoms, 6,400 k-points, 3,200-point k-mesh for the optics, 40 bands, k·p interpolation between the k-points, spin-polarised): 80 s on 4 vCPUs (AMD EPYC)."]}}